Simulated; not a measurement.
{"formula": "ZnAu2(CN)4", "space_group": "C2/c", "property": "dielectric response", "method": {"name": "r²SCAN perturbation theory, at 0 K", "program": "dft", "known_error": "In our tests against measurements, in r²SCAN, electronic permittivities under 5, in transition metals' compounds, were typically 10% off (4 crystals), and static ones under 20 were 4% off (85, mostly measured at room temperature)."}, "notes": ["The indices and the reflectance, at normal incidence, hold well below the gap and above the vibrations, and the polarisability is by Clausius and Mossotti's relation. A single permittivity is a mean over directions, and the single index and the reflectance follow from the mean electronic permittivity. The principal indices are listed lowest first, and the birefringence is their spread.", "Tensors have x along a and y in the plane of a and b, and a Born tensor is that of the atom at its site's listed position, with a row for each direction of the field. An element's sites are numbered in the structure's order.", "The listed frequencies are harmonic, at Γ and transverse, with each degenerate set given once. Stability away from Γ wasn't calculated.", "The values leave out spin–orbit coupling.", "The remaining notes are on the crystal's structure and ground state.", "A real form can lie above another if it is made at high pressure or temperature. DFT can also misrank two forms, as r²SCAN puts rutile above anatase, and hcp Co above bcc.", "The gap in r²SCAN is typically 20 to 30% too narrow, by our tests.", "With spin–orbit coupling a gap in r²SCAN is usually too narrow, so it needn't be nearer the real one than the gap without."], "caution": "Some of these results are doubtful; see the notes after them.", "structure": {"cell": {"a": 9.993, "b": 10.683, "c": 15.686, "beta": 98.73}, "sites": [["Zn", "8f", 0.228, 0.4676, 0.2432], ["Au", "4a", 0, 0, 0], ["Au", "4c", 0.25, 0.25, 0], ["Au", "8f", 0.079, 0.3025, 0.5095], ["C", "8f", 0.0081, 0.3781, 0.0995], ["C", "8f", 0.0881, 0.0051, 0.3956], ["C", "8f", 0.1613, 0.2257, 0.6192], ["C", "8f", 0.2247, 0.3428, 0.8898], ["N", "8f", 0.0685, 0.4202, 0.1618], ["N", "8f", 0.1428, 0.0042, 0.3357], ["N", "8f", 0.2069, 0.1722, 0.681], ["N", "8f", 0.2131, 0.4003, 0.8266]], "relaxed_in": "r²SCAN", "starting_structure": "a measured one from the Crystallography Open Database"}, "values": {"static_permittivity": 4.11, "electronic_permittivity": 3.25, "ionic_permittivity": 0.86, "refractive_index": 1.8, "principal_refractive_indices": [1.759, 1.807, 1.839], "birefringence": 0.08, "reflectance_below_the_gap": 0.082, "electronic_polarisability_Å3_per_formula_unit": 21.2, "static_permittivity_tensor": [[4.07, 0, -0.02], [0, 3.85, 0], [-0.02, 0, 4.4]], "electronic_permittivity_tensor": [[3.27, 0, 0.01], [0, 3.09, 0], [0.01, 0, 3.38]], "born_charges_e": [{"site": "Zn", "mean": 2.37, "tensor": [[1.95, -0.04, 0], [0.14, 2.0, 0.23], [-0.01, -0.02, 3.16]]}, {"site": "Au1", "mean": 0.18, "tensor": [[0.08, 0.05, 0.62], [0, 0.63, -0.06], [0.38, -0.08, -0.17]]}, {"site": "Au2", "mean": 0.19, "tensor": [[0.67, 0.02, -0.03], [0.06, 0.16, 0.6], [-0.04, 0.34, -0.25]]}, {"site": "Au3", "mean": 0.15, "tensor": [[0.45, 0.2, -0.48], [0.16, 0.3, 0.53], [-0.19, 0.29, -0.31]]}, {"site": "C1", "mean": 0.34, "tensor": [[-0.05, 0.19, 0.42], [0.3, 0.23, 0.79], [0.31, 0.41, 0.84]]}, {"site": "C2", "mean": 0.31, "tensor": [[0.42, 0.04, -0.77], [0, -0.22, -0.01], [-0.53, -0.07, 0.73]]}, {"site": "C3", "mean": 0.3, "tensor": [[-0.02, -0.27, 0.57], [-0.13, 0.04, -0.46], [0.27, -0.43, 0.87]]}, {"site": "C4", "mean": 0.3, "tensor": [[-0.26, 0.01, -0.02], [-0.02, 0.31, -0.72], [0.02, -0.5, 0.85]]}, {"site": "N1", "mean": -1.02, "tensor": [[-0.79, -0.16, -0.38], [-0.36, -0.78, -0.66], [-0.47, -0.39, -1.49]]}, {"site": "N2", "mean": -0.99, "tensor": [[-1.08, 0.06, 0.72], [0.08, -0.47, -0.03], [0.67, -0.05, -1.42]]}, {"site": "N3", "mean": -0.98, "tensor": [[-0.59, 0.26, -0.42], [0.09, -0.8, 0.38], [-0.31, 0.62, -1.54]]}, {"site": "N4", "mean": -0.97, "tensor": [[-0.41, -0.13, 0.07], [-0.09, -0.99, 0.75], [0.06, 0.6, -1.49]]}], "infrared_active_frequencies_cm-1": [16, 22, 29, 33, 36, 36, 39, 42, 43, 44, 44, 49, 50, 66, 89, 92, 103, 108, 112, 118, 122, 145, 154, 166, 170, 172, 181, 195, 196, 215, 217, 219, 228, 230, 237, 252, 253, 333, 337, 342, 346, 431, 431, 434, 434, 438, 439, 440, 440, 441, 442, 444, 447, 515, 516, 523, 525, 530, 532, 565, 569, 2224, 2226, 2230, 2230, 2233, 2246, 2252, 2254], "permittivity_that_each_adds": [0.0, 0.0, 0.0, 0.0, 0.0, 0.0, 0.0, 0.0, 0.0, 0.0, 0.0, 0.0, 0.0, 0.01, 0.01, 0.0, 0.0, 0.01, 0.01, 0.0, 0.0, 0.01, 0.03, 0.01, 0.05, 0.02, 0.0, 0.25, 0.01, 0.01, 0.14, 0.16, 0.0, 0.01, 0.01, 0.01, 0.0, 0.0, 0.0, 0.0, 0.0, 0.0, 0.0, 0.0, 0.0, 0.01, 0.0, 0.0, 0.0, 0.0, 0.0, 0.0, 0.0, 0.0, 0.0, 0.0, 0.0, 0.0, 0.02, 0.0, 0.0, 0.01, 0.0, 0.0, 0.01, 0.0, 0.0, 0.0, 0.0], "other_optical_frequencies_cm-1": [29, 36, 39, 39, 40, 58, 66, 68, 89, 91, 94, 112, 124, 124, 146, 149, 160, 166, 182, 188, 190, 193, 200, 204, 222, 232, 241, 254, 329, 330, 333, 336, 338, 339, 341, 345, 346, 350, 350, 352, 438, 440, 442, 444, 523, 526, 558, 559, 565, 566, 574, 577, 2224, 2226, 2252, 2252, 2256, 2258, 2262, 2264], "highest_polar_longitudinal_frequency_cm-1": 2254}, "ground_state": {"method": "r²SCAN", "program": "dft", "energy_above_hull_meV_per_atom": 281, "magnetic_order": "none"}, "notes_on_the_results": {"notes": ["Of the 0.86 that the ions add to the mean permittivity, 0.25 comes from the vibration at 195 cm⁻¹ (kinetic energy 43% N, 41% Zn and 10% C), 0.16 from that at 219 cm⁻¹ (45% Zn, 32% N and 15% Au) and 0.14 from that at 217 cm⁻¹ (43% Zn, 35% N, 11% Au and 11% C). The polar vibrations' mean frequency, weighted by what each adds and taken over inverse squares, is 203 cm⁻¹. That leaves out those under 112 cm⁻¹, which together add only 0.04.", "The lowest optical vibration's kinetic energy is 83% Au, and the highest one's 56% C and 44% N.", "The lowest frequency is too near zero to tell whether the crystal would distort, since for such a vibration a real one under 20 cm⁻¹ can't be told from an imaginary one.", "The structure's symmetry forbids piezoelectricity.", "The remaining notes are on the crystal's structure and ground state.", "Another structure of this formula, one from the Materials Project in space group P6_422, lies 8 meV per atom below the crystal.", "The ground state's band edges weren't searched for again with spin–orbit coupling, so its gap with that may be too wide."]}, "run_times": {"this_property": ["r²SCAN DFPT Γ-point phonons, permittivity and Born charges with their ground state (44 atoms, 16 k-points, further k-points of its own for the field's response): 2.6 min on 16 vCPUs (AMD EPYC)."]}}